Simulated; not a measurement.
{"formula": "K2GeF6", "space_group": "P-3m1", "property": "electronic permittivity and Born charges", "method": {"name": "HSE06 perturbation theory, with the ions held, on the structure from r²SCAN", "program": "dft", "known_error": "In our tests of HSE06 on 19 crystals without moments, the electronic permittivity was typically 2% from the measured one, and at worst 35% too low."}, "notes": ["The indices and the reflectance, at normal incidence, hold well below the gap and above the vibrations, and the polarisability is by Clausius and Mossotti's relation. A single permittivity is a mean over directions, and the single index and the reflectance follow from the mean electronic permittivity. The principal indices are listed lowest first, and the birefringence is their spread.", "Tensors have x along a and y in the plane of a and b, and a Born tensor is that of the atom at its site's listed position, with a row for each direction of the field.", "The structure's stability wasn't tested in HSE06.", "The remaining notes are on the crystal's structure and ground state.", "The gap of a halide in r²SCAN is typically 25 to 35% too narrow, by our tests."], "structure": {"cell": {"a": 5.61, "c": 4.614}, "sites": [["K", "2d", "1/3", "2/3", 0.2991], ["Ge", "1a", 0, 0, 0], ["F", "6i", 0.1539, 0.8461, 0.7805]], "relaxed_in": "r²SCAN", "starting_structure": "a measured one from the Crystallography Open Database"}, "values": {"electronic_permittivity": 1.99, "refractive_index": 1.41, "principal_refractive_indices": [1.403, 1.414, 1.414], "birefringence": 0.011, "reflectance_below_the_gap": 0.029, "electronic_polarisability_Å3_per_formula_unit": 7.44, "electronic_permittivity_tensor": [[2.0, 0, 0], [0, 2.0, 0], [0, 0, 1.97]], "born_charges_e": [{"site": "K", "mean": 1.21, "tensor": [[1.23, 0, 0], [0, 1.23, 0], [0, 0, 1.18]]}, {"site": "Ge", "mean": 3.45, "tensor": [[3.48, 0, 0], [0, 3.48, 0], [0, 0, 3.4]]}, {"site": "F", "mean": -0.98, "tensor": [[-1.07, 0.14, 0.24], [0.14, -0.91, -0.14], [0.25, -0.14, -0.96]]}]}, "measured": ["Measured: refractive index 1.381 (at 589 nm, least principal value).", "Measured: refractive index 1.383 (single crystal, at 589 nm, in the basal plane)."], "ground_state": {"method": "r²SCAN", "program": "dft", "energy_above_hull_meV_per_atom": 0, "magnetic_order": "none"}, "run_times": {"this_property": ["HSE06 single point (9 atoms, 36 k-points): 7 s on 16 vCPUs (AMD EPYC).", "HSE06 DFPT permittivity and Born charges with their ground state (9 atoms, 36 k-points, further k-points of its own for the field's response): 21 s on 16 vCPUs (AMD EPYC).", "Together these used 7.5 vCPU-minutes."]}}